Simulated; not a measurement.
{"formula": "Ba3Hf2TiO9", "space_group": "P-3m1", "property": "surface energy and band edges", "of": {"face": "(1 0 -1 2)", "termination": "half a plane of O, with Ba3Hf2TiO3 at 1.49 Å beneath it as cut"}, "method": {"name": "r²SCAN on a slab, with HSE06 for the band edges that are marked so", "program": "dft", "known_error": "In our tests on ten faces, ionisation energies were on average 0.4 eV off in HSE06 and 0.8 in r²SCAN, and up to 1.1 and 1.7 too low (MgO), and seven faces' affinities 0.3 and 0.4 eV off on average, and up to 0.9 and 1.2; the surface energy is untested."}, "notes": ["The band edges are the crystal's own, and leave out the face's states in the gap.", "The cut leaves half of one plane on each side, and a face that ends in a whole plane can have very different values.", "The cut breaks 25.1 Ba–O (2.89 to 2.93 Å), 5.6 Ti–O (1.99 Å) and 2.8 Hf–O (2.08 Å) bonds per nm², for the two new faces together.", "The slab is bare and stoichiometric. A learned potential (PET-OMat) chose its cut and starting positions, from which r²SCAN relaxed it, with its middle held. A reconstruction may have been missed.", "The values leave out spin–orbit coupling.", "The remaining notes are on the crystal's structure and ground state.", "In a wide-gap oxide of Ti, V, Nb, Ta, Mo or W, the gap in r²SCAN is typically 0 to 15% below the measured edge of absorption, by our tests."], "caution": "Some of these results are doubtful; see the notes after them.", "structure": {"cell": {"a": 5.816, "c": 7.128}, "sites": [["Ba", "1a", 0, 0, 0], ["Ba", "2d", "1/3", "2/3", 0.3363], ["Hf", "2d", "1/3", "2/3", 0.8284], ["Ti", "1b", 0, 0, 0.5], ["O", "3e", 0.5, 0, 0], ["O", "6i", 0.162, 0.838, 0.6606]], "relaxed_in": "r²SCAN", "starting_structure": "a calculated one from the Alexandria database", "slab": {"atoms": 90, "thickness_A": 17.5, "surface_cell": {"a": 5.82, "b": 12.34, "gamma": 90.0}}}, "values": {"surface_energy_J_per_m2": 1.53, "ionisation_energy_eV": 5.07, "electron_affinity_eV": 1.96, "ionisation_energy_hse06_eV": 5.77, "electron_affinity_hse06_eV": 1.56, "gap_at_face_eV": 2.6, "filled_surface_states_above_valence_top_eV": 0.52, "tensile_surface_stress_averaged_over_directions_N_per_m": -0.1, "outer_atoms_move_out_from_slab_middle_A": {"O": {"least": -0.25, "greatest": -0.09}}}, "ground_state": {"method": "r²SCAN", "program": "dft", "energy_above_hull_meV_per_atom": 5, "magnetic_order": "none"}, "notes_on_the_results": {"notes": ["Relaxing moves Ba atoms by up to 1.9 Å, so the values are of a face that has rearranged, and may no longer end as it was cut.", "Another cut of this face gives 1.41 J/m²."]}, "run_times": {"this_property": ["The learned potential PET-OMat, first guess at the structure, which DFT may not use (15 atoms): 8 s on 4 vCPUs (Intel Xeon).", "The learned potential PET-OMat, screening and relaxations of candidate slabs, 4 runs (at most 128 atoms): from 45 s (1 face) to 7.4 min (13 faces) on 16 vCPUs, summing to 11 min.", "r²SCAN single point, 12 runs (cell with vacuum): from 15 s (45 atoms, 6 k-points) to 83 s (75 atoms, 16 k-points) on 16 vCPUs, summing to 7.8 min.", "r²SCAN single point, 5 runs: from 23 s (15 atoms, 72 k-points) to 33 s (15 atoms, 96 k-points) on 4 vCPUs, summing to 2.4 min.", "r²SCAN relaxation in a fixed cell, 8 runs (cell with vacuum): from 27 s (45 atoms, 9 k-points, 5 steps) to 82 s (90 atoms, 6 k-points, 11 steps) on 16 vCPUs, summing to 8.1 min.", "r²SCAN single point with band energies, 4 runs (cell with vacuum): from 85 s (60 atoms, 12 k-points, bands at 29 k-points) to 2.6 min (90 atoms, 8 k-points, bands at 18 k-points) on 16 vCPUs (AMD EPYC), summing to 8.2 min.", "r²SCAN single point with band energies (15 atoms, 36 k-points, bands at 1 k-point): 12 s on 4 vCPUs (Intel Xeon).", "HSE06 single point with band energies (15 atoms, 36 k-points, bands at 1 k-point): 13 s on 16 vCPUs (AMD EPYC).", "HSE06 single point, 4 runs (cell with vacuum): from 70 s (45 atoms, 6 k-points) to 3.9 min (60 atoms, 3 k-points) on 16 vCPUs, summing to 8.7 min.", "Together these used 12 vCPU-hours.", "These runs were for 4 cuts of its faces together."]}}